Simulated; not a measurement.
{"formula": "Pt2Zn2Ga", "space_group": "P-3m1", "property": "optical response and colour of a metal", "method": {"name": "r²SCAN", "program": "dft", "known_error": "In our tests on 21 metals, its reflectance near 633 nm missed the measured one by 4 percentage points in the median, but by 19 to 28 in copper, TiN and AuAl₂, and in an earlier test by 38 in VN."}, "notes": ["The spectrum is that of independent particles, without local fields or spin–orbit coupling. The free electrons' damping isn't calculated, but taken as 0.1 eV. The transitions between bands are smeared by 0.1 eV, and their lifetimes, which would smooth peaks and dips, are left out.", "A reflectance is a flat surface's at normal incidence, and the colour is that of its mirror reflection in daylight. They and ε are means over polarisations. The film is free-standing and has that mean ε, and the sunlight is AM1.5G. The sphere is far smaller than the wavelength, and a value for a range is a mean over photon energy. The dip is the lowest clear local minimum from 390 to 750 nm, and its place is only rough.", "The lowest plasmon is taken as the first energy at which ε₁ rises through zero with an ε₂ under 2, or under 5 if that zero is sharp. The strongest peak of energy loss can lie far higher. Over 8 eV ε₁ often grazes zero, so the plasmon can be many eV wide, and another zero could have counted. Its energy hasn't been tested against measurement."], "values": {"unscreened_plasma_energy_of_free_electrons_eV": 6.89, "least_unscreened_plasma_energy_over_polarisations_eV": 6.02, "polarisation_of_plasmon_and_onset": "across c", "lowest_plasmon_eV": 13.95, "interband_onset_eV": null, "reflectance_percent": {"450 nm": 53, "550 nm": 46, "633 nm": 61, "650 nm": 67}, "permittivity_at_633_nm": {"ε1": -6.2, "ε2": 6.8}, "dip_in_reflectance": {"wavelength_nm": 570, "reflectance_percent": 43}, "interband_ε2": {"0.5 eV": 53, "0.75 eV": 43, "1 eV": 26, "1.25 eV": 16, "1.5 eV": 11, "2 eV": 6.5, "3 eV": 8.9, "5 eV": 6.5}, "plasmonic_quality_−ε1/ε2_at_633_nm": 0.92, "colour_CIELAB": {"L*": 76, "a*": 4, "b*": -4, "C*": 6}, "sunlight_absorbed_by_an_opaque_piece_percent": 30, "daylight_through_a_10_nm_film_percent": 38, "width_of_hyperbolic_range_eV": 0.0, "absorption_of_a_small_sphere_in_water_um2_per_um3": {"400 to 700 nm": 25, "700 to 1350 nm": 3.4}, "mean_interband_ε2_from_800_to_2500_nm": 28}, "structure": {"cell": {"a": 4.209, "c": 5.266}, "sites": [["Pt", "2d", "1/3", "2/3", 0.1526], ["Zn", "2d", "1/3", "2/3", 0.6318], ["Ga", "1a", 0, 0, 0]], "relaxed_in": "r²SCAN", "starting_structure": "a calculated one from the Alexandria database"}, "ground_state": {"method": "r²SCAN", "program": "dft", "energy_above_hull_meV_per_atom": 72, "magnetic_order": "none"}, "notes_on_the_results": {"notes": ["The free electrons' plasma energy is 6.89 eV (7.3 across c and 6.0 along c). The plasmon is given for light polarised across c, where the crystal conducts best. That polarisation's ε₁ first rises through zero at 4.12 eV, but with an ε₂ of 5.6 that is too damped to count as a plasmon. The lowest zero that is sharp, or has little loss, is the plasmon at 13.95 eV.", "Up to 8 eV, the mean ε₂ of the transitions between bands has a local peak of 14 at 2.4 eV. For light polarised across c, the ε₂ of the transitions between bands is already over 1 at 0.3 eV, the lowest energy that is looked at, so no onset is given. A clear window, in which it stays under 1 just above the plasmon, is looked for only where the plasmon lies under 5 eV.", "At 633 nm, depending on the polarisation, it reflects 63% across c and 56% along c, a contrast of 7 points.", "Between 0.5 and 5 eV, a small sphere of it in water absorbs with its most prominent peak at 2.00 eV, where its cross-section for each volume is 30 μm² per μm³ and ε is −3.2 + 5.2i for the polarisation that absorbs most. By 5 eV that cross-section has risen further, to 63. The sphere's plasmon needs ε₁ near −3.5 and a small ε₂.", "From 4.57 eV to 5.36 eV, ε₁ is negative for one polarisation and positive for another, and that is the widest of several such stretches. But to count as hyperbolic it has to be larger in size than ε₂ in both, and no such range is 0.05 eV wide. Within that stretch it comes nearest at 5.16 eV, where ε is 0.66 + 6.6i across c and −1.1 + 6.2i along c."]}, "run_times": {"this_property": ["r²SCAN single point with independent-particle optics (5 atoms, 800 k-points, 73 bands, k·p interpolation between the k-points): 52 s on 4 vCPUs (AMD EPYC)."]}}